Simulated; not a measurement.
{"formula": "HfO2", "space_group": "Pca2_1", "property": "point defect", "of": {"defect": "B on O's site", "site": ["O", "4a", 0.133, 0.43, 0.3602]}, "method": {"name": "r²SCAN supercell at one k-point, searched from several starting structures in PBEsol, corrected for its size, and set against HSE06's band edges, with the energies of the states that are stable or nearly so from a larger supercell of 192 atoms", "program": "VASP 6.6.1, with our DFT code for the band edges and the permittivity, and pydefect 0.10.1 for the correction", "known_error": "This sort of defect wasn't checked systematically, but donors' levels deeper than 0.1 eV were 0.4 eV from measured ones on average, and anion vacancies' 0.6 eV; formation energies were 0.5 eV off for Schottky and Frenkel pairs, nearly all in halides, and a like calculation of neutral oxygen vacancies was 0.8 eV off; those tests had no larger supercell."}, "notes": ["The remaining notes are on the crystal's structure and ground state.", "The gap in r²SCAN is typically 20 to 30% too narrow, by our tests."], "caution": "Some of these results are doubtful; see the notes after them.", "structure": {"cell": {"a": 5.247, "b": 5.031, "c": 5.06}, "sites": [["Hf", "4a", 0.0325, 0.233, 0], ["O", "4a", 0.133, 0.43, 0.3602], ["O", "4a", 0.2321, 0.9611, 0.7499]], "relaxed_in": "r²SCAN", "starting_structure": "a calculated one from the Materials Project"}, "values": {"host_band_gap_eV": 6.08, "stable_charges": [3, 2, 1, 0, -1, -3], "further_charges_may_be_stable": true, "transition_levels": [{"charges": "+3/+2", "above_valence_band_eV": 3.61, "below_conduction_band_eV": 2.47}, {"charges": "+2/+1", "above_valence_band_eV": 3.85, "below_conduction_band_eV": 2.23}, {"charges": "+1/0", "above_valence_band_eV": 3.92, "below_conduction_band_eV": 2.17}, {"charges": "0/-1", "above_valence_band_eV": 4.18, "below_conduction_band_eV": 1.9}, {"charges": "-1/-3", "above_valence_band_eV": 4.45, "below_conduction_band_eV": 1.63}], "formation_energy_with_fermi_level_at_valence_band_top_eV": {"+3": -6.0, "+2": -2.38, "+1": 1.47, "0": 5.38, "-1": 9.57, "-2": 14.2, "-3": 18.47}, "formation_energy_with_fermi_level_in_mid_gap_eV": null, "growth_for_these_energies": {"favours_the_defect": "most", "chemical_potentials_from_elements_at_0_K_eV": {"B": -1.57, "O": -5.64}, "in_equilibrium_with": ["solid HfB₂ from the Materials Project"]}, "unpaired_electrons": {"+3": 0, "+2": 1, "+1": 0, "0": 1, "-1": 0, "-3": 0}, "capture_of_a_carrier": {"charge_before": 2, "captures": "hole", "zero_phonon_line_eV": 3.61, "relaxation_energy_eV": 1.25, "mean_phonon_energy_meV": null, "huang_rhys_factor": null, "classical_barrier_to_nonradiative_capture_eV": null, "emission_peak_if_radiative_eV": 2.36, "emission_width_at_300_K_eV": 0.76}}, "ground_state": {"method": "r²SCAN", "program": "our DFT code", "energy_above_hull_meV_per_atom": 20, "magnetic_order": "none"}, "notes_on_the_results": {"notes": ["Charges from +3 to −3 were calculated, in a supercell of 96 atoms whose images lie 10.5 Å apart. There, at one mean-value k-point, away from Γ, VASP relaxed 104 defect structures with PBEsol, and then, with r²SCAN, the best at each charge that the defect held. A relaxation stops, often at its first step in the second functional, once it is predicted to gain under 4 meV more in the first or 8 meV in the second, and that gain is counted. One that runs out of steps may have up to 50 meV left. The size correction (after Kumagai and Oba) uses a static permittivity of 19 to 24 by axis. Each of two sites of O had its own search through the charges. The numbers here are for the site O1, on which the defect costs least in r²SCAN, to within 0.05 eV, at a charge of 0.", "Aligned by the mean electrostatic potential, HSE06's valence-band top lies 0.71 eV below r²SCAN's, and its conduction-band bottom 0.47 eV above r²SCAN's, whose gap is 4.90 eV with the supercell's settings. These values leave out spin–orbit coupling, which narrows the ground state's gap by 0.05 eV. Unless it is said below, a deep level stays put while those edges move, so its depth changes by that edge's shift.", "With r²SCAN, VASP also relaxed the states that are stable or nearly so in a larger supercell, of 192 atoms whose images lie 14.3 Å apart, and corrected them likewise. That changed their energies by +0.17 eV at +3, +0.05 eV at +2, 0.00 eV at +1, +0.02 eV at 0, +0.02 eV at −1, +0.03 eV at −2 and +0.04 eV at −3. The results include those changes, while the structures, the relaxation that follows a capture and any other state's energy are the first cell's. Counting from the valence-band top, the first cell alone gave (+3/+2) at 3.74 eV; (+2/0) at 3.90 eV; (0/−1) at 4.18 eV; (−1/−3) at 4.45 eV. A still larger cell might move (+3/+2) and the formation energy by up to as much again, either way.", "The level (−1/−3) takes more than one electron at once (negative U), and there the charge −2 lies 0.18 eV higher.", "At a charge of −3, it has 4 Hf at 2.11 to 2.23 Å, where O had 3 Hf at 2.03 to 2.14 Å, and lies 0.4 Å off the site. At a charge of −1, it has 1 O at 1.59 Å, where O had 3 Hf at 2.03 to 2.14 Å (of which 3 Hf are now 2.29 to 2.40 Å away), and lies 1.0 Å off the site. At a charge of 0, with one unpaired electron and 57% of the atoms' spin on one B and one Hf, it has 1 O at 1.53 Å, where O had 3 Hf at 2.03 to 2.14 Å (of which 3 Hf are now 2.36 to 2.43 Å away), and lies 0.9 Å off the site. At a charge of +1, it has 2 O at 1.52 to 1.61 Å and 1 Hf at 2.30 Å, where O had 3 Hf at 2.03 to 2.14 Å (of which 2 Hf are now 2.30 to 3.00 Å away), and lies 1.2 Å off the site. At a charge of +2, with one unpaired electron and 63% of the atoms' spin on one B and one Hf, it has 2 O at 1.48 Å and 1 Hf at 2.33 Å, where O had 3 Hf at 2.03 to 2.14 Å (of which 2 Hf are now 2.36 to 3.23 Å away), and lies 1.3 Å off the site.", "At a charge of +2 the defect can capture a hole from the valence-band top, which frees 3.61 eV. The atoms then rearrange, by 12.4 amu^½ Å in mass-weighted distance, and give 1.25 eV to phonons, so the emission peaks at 2.36 eV. Of that relaxation, 0.43 eV is the correction for the cell's size, mostly for the ions' polarisation beyond it. The motion and its forces are only those within the cell. An atom moves by 1.5 Å or more, so that distance is too long if a like site lies nearer. By the forces that set off that motion, the phonons' mean energy is 75 meV, and so the Huang–Rhys factor is 17. That makes the band 0.72 eV wide at half its height in the cold, and 0.76 eV at 300 K. The two states' parabolas cross 1.1 eV up, which is the classical barrier to capture without light. Any error in HSE06's gap passes into these energies. One pair of parabolas doesn't describe so long a move, so the phonons' energy, the Huang–Rhys factor and the barrier can't be trusted. The hole is taken from its band's edge, though by this method it first traps itself in this crystal, by 0.57 eV, which would lower the zero-phonon line by as much. In our tests in GaN, this method's emission peaks were 0.15 to 0.9 eV too low.", "The levels on the other site are only for information, and are from r²SCAN's energies in the first supercell, counted from HSE06's valence-band top. On O2 it costs 0.17 eV less in mid-gap, and has (+3/+1) at 3.90 eV; (+1/0) at 4.11 eV; (0/−2) at 4.32 eV; (−2/−3) at 4.40 eV.", "These numbers aren't settled, and are only for information. In mid-gap the formation energy came out at 3.13 eV.", "O₂ is taken as no richer than at 1000 K and 1 bar, and all else is at 0 K. With the Fermi level less than 2.00 eV above the valence-band top its energy is below zero, so it would form until it had pushed the Fermi level back.", "The charge +1 is stable by only 0.03 eV, which is within this method's error, so it may not be stable at all. Its structure at a charge of +3 isn't described here, and may differ by bonds that are broken or made. No charge more positive than +3 was calculated, though it may reach one, so a level may be missing, and the formation energy too high. Only the nearest neighbours are listed, so longer bonds may be left out. An element's sites are numbered in the order in which the structure lists them. HSE06 often makes so wide a gap too narrow, by a few tenths of an eV or, in the widest, by over 2 eV, so levels may lie further from one edge or both than is given, and one just inside the true gap may be missed. The edges' error also passes into the formation energies of charged states, and of those with a shallow or localised carrier.", "The functionals r²SCAN and HSE06 agree that this defect can turn positive (a donor level) or negative (an acceptor level), and that it is stable at a charge of +3, +2, +1, 0, −1 and −3. A level counts here however deep it is, and needn't dope the crystal. Further charges may be stable in each. Of the levels that can be compared, (+3/+2) differs most: r²SCAN and HSE06 put it 59% and 63% of the way up their gaps, and differ by 4% of the gap. These results aren't independent: the hybrid starts from r²SCAN's structures and spins and tries no other charge, and r²SCAN takes HSE06's band edges. The defect wasn't calculated in DD-RSH-CAM.", "The remaining notes are on the crystal's structure and ground state.", "The crystal lies 20 meV per atom above another structure of this formula, a measured one (COD 1528988) in space group P2_1/c."]}, "run_times": {"this_property": ["Our DFT code, r²SCAN single point (12 atoms, 96 k-points): 13 s on 4 vCPUs (AMD EPYC).", "Our DFT code, HSE06 single point with band energies (12 atoms, 36 k-points, bands at 10 k-points): 60 s on 16 vCPUs (AMD EPYC).", "Our DFT code, r²SCAN single point with band energies (12 atoms, 128 k-points, bands at 4 k-points): 17 s on 4 vCPUs (AMD EPYC).", "Our DFT code, r²SCAN DFPT Γ-point phonons, permittivity and Born charges with their ground state (12 atoms, 96 k-points, further k-points of its own for the field's response): 32 s on 16 vCPUs (AMD EPYC).", "pydefect, finite-size charge corrections, 117 runs: 2 to 4 s each on 4 vCPUs, summing to 4.2 min.", "Its runs, timed or not, include those on the perfect crystal, and any on an element, but not those behind its hull of competing phases."]}}